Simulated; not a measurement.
{"formula": "CaFeGe2O6", "space_group": "C2/c", "property": "magnetic ordering temperature, exchange couplings and magnons", "method": {"name": "r²SCAN+U (U = 2.5 eV on Fe) fit to collinear orders' energies, with a classical Monte Carlo", "program": "The DFT code and UppASD 6.0.2", "known_error": "On oxides and fluorides with a U it was mostly too low, and came within a quarter of the measured ordering temperature for 7 of 9 in our first test but only 1 of 11 in a second, where it gave 0.1 to 2 times the measured one, and it was far too high for a ferromagnetic iodide."}, "notes": ["The couplings are from the energies of collinear orders, with the relaxed crystal held. 14 runs were made, in cells of up to 40 atoms. The k-meshes have 20 to 45 points.", "The magnons are from linear spin-wave theory without anisotropy.", "The Curie–Weiss temperature is much rougher than an ordering temperature, and can have the wrong sign where couplings compete.", "A coupling's neighbours are the number of such pairs that an atom of its first site has, on average.", "With the same couplings, quantum spins S would have mean-field and Curie–Weiss temperatures (S + 1)/S times as large as these classical ones.", "With a U the couplings and magnons may still be too strong. Classical spins order too low, which can hide that in the temperature.", "The remaining notes are on the crystal's structure and ground state.", "In our tests on oxides, the gap in r²SCAN with a U missed measured ones by 0.5 eV on average, and was about as often too wide as too narrow.", "r²SCAN+U can choose the wrong magnetic order, or give one to a crystal that really has none."], "values": {"neel_temperature_K": 22, "mean_field_temperature_K": 37, "curie_weiss_temperature_K": 17, "model_keeps_the_order": true, "magnon_bandwidth_meV": 8.2, "fastest_magnon_speed_km_per_s": 1.0, "slowest_magnon_speed_km_per_s": 0.8, "mean_spins_with_what_they_induce_μB": {"Fe": 4.0}, "chief_couplings": [{"pair": "Fe–Fe", "distance_Å": 3.15, "neighbours": 2, "spins": "parallel", "J_meV": 3.46}, {"pair": "Fe–Fe", "distance_Å": 5.43, "neighbours": 2, "spins": "parallel", "J_meV": 0.03}, {"pair": "Fe–Fe", "distance_Å": 5.94, "neighbours": 2, "spins": "opposed", "J_meV": -0.92}, {"pair": "Fe–Fe", "distance_Å": 6.82, "neighbours": 4, "spins": "opposed", "J_meV": -0.14}, {"pair": "Fe–Fe", "distance_Å": 6.97, "neighbours": 2, "spins": "opposed", "J_meV": -0.08}]}, "structure": {"cell": {"a": 10.187, "b": 9.055, "c": 5.433, "beta": 103.82}, "sites": [["Ca", "4e", 0, 0.1948, 0.25], ["Fe", "4e", 0, 0.588, 0.25], ["Ge", "8f", 0.2139, 0.0985, 0.7713], ["O", "8f", 0.1116, 0.4053, 0.142], ["O", "8f", 0.1324, 0.2581, 0.6521], ["O", "8f", 0.1427, 0.0332, 0.0232]], "relaxed_in": "r²SCAN+U (U = 2.5 eV on Fe)", "starting_structure": "a calculated one from the Materials Project"}, "ground_state": {"method": "r²SCAN+U", "program": "dft", "energy_above_hull_meV_per_atom": 6, "magnetic_order": "antiferromagnetic"}, "notes_on_the_results": {"notes": ["They are fitted to E = −Σ J e·e over pairs of unit vectors, so a positive J favours parallel spins. There are 5 couplings, out to 7.0 Å, which take in those of longer bonds. The fit misses the energies by 0.01 meV per spin, where those energies span 8.9 meV per spin.", "All of one atom's couplings add up to: Fe +9.55 meV. In such a sum each counts as positive where it favours this order. In the model, parallel spins lie 2.6 meV per spin above this order, with the structure held.", "In the model this order is stable against every small turn, so no spiral, canting or other order lies lower.", "The remaining notes are on the crystal's structure and ground state.", "The crystal's relaxation began in space group P-1 with 20 atoms in the primitive cell, and ended within 0.03 Å of the higher symmetry of space group C2/c."]}, "run_times": {"this_property": ["r²SCAN+U single point, 14 runs (spin-polarised): from 10 s (20 atoms, 45 k-points) to 27 s (40 atoms, 24 k-points) on 16 vCPUs (AMD EPYC), summing to 4.7 min.", "UppASD, classical Heisenberg Monte Carlo temperature scan with the model's ground state and spin waves (4 spins and 24 couplings per cell, supercells of some thousands of spins): 38 s on 16 vCPUs (AMD EPYC).", "Together these used 86 vCPU-minutes."]}}